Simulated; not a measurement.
{"formula": "Sr2SnO4", "space_group": "P4_2/ncm", "property": "electronic permittivity and Born charges", "method": {"name": "HSE06 perturbation theory, with the ions held, on the structure from r²SCAN", "program": "dft", "known_error": "In our tests of HSE06 on 19 crystals without moments, the electronic permittivity was typically 2% from the measured one, and at worst 35% too low."}, "notes": ["The indices and the reflectance, at normal incidence, hold well below the gap and above the vibrations, and the polarisability is by Clausius and Mossotti's relation. A single permittivity is a mean over directions, and the single index and the reflectance follow from the mean electronic permittivity. The principal indices are listed lowest first, and the birefringence is their spread.", "Tensors have x along a and y in the plane of a and b, and a Born tensor is that of the atom at its site's listed position, with a row for each direction of the field. An element's sites are numbered in the structure's order.", "The structure's stability wasn't tested in HSE06.", "The values leave out spin–orbit coupling.", "The remaining notes are on the crystal's structure and ground state.", "The gap in r²SCAN is typically 20 to 30% too narrow, by our tests."], "values": {"electronic_permittivity": 3.49, "refractive_index": 1.87, "principal_refractive_indices": [1.867, 1.867, 1.873], "birefringence": 0.005, "reflectance_below_the_gap": 0.092, "electronic_polarisability_Å3_per_formula_unit": 11.3, "electronic_permittivity_tensor": [[3.49, 0, 0], [0, 3.49, 0], [0, 0, 3.51]], "born_charges_e": [{"site": "Sr", "mean": 2.45, "tensor": [[2.37, 0.05, 0.02], [0.05, 2.37, 0.02], [-0.01, -0.01, 2.61]]}, {"site": "Sn", "mean": 4.1, "tensor": [[4.32, 0.01, -0.04], [0.01, 4.32, -0.04], [0.16, 0.16, 3.65]]}, {"site": "O1", "mean": -2.28, "tensor": [[-2.58, -0.69, 0], [-0.69, -2.58, 0], [0, 0, -1.67]]}, {"site": "O2", "mean": -2.28, "tensor": [[-2.57, -0.63, 0], [-0.63, -2.57, 0], [0, 0, -1.7]]}, {"site": "O3", "mean": -2.22, "tensor": [[-1.95, 0.01, 0], [0.01, -1.95, 0], [0.02, 0.02, -2.74]]}]}, "structure": {"origin_choice": 2, "cell": {"a": 5.772, "c": 12.501}, "sites": [["Sr", "8i", 0.0117, 0.0117, 0.1468], ["Sn", "4c", 0, 0, 0.5], ["O", "4a", 0.75, 0.25, 0], ["O", "4e", 0.25, 0.25, 0.4752], ["O", "8i", 0.0365, 0.0365, 0.6628]], "relaxed_in": "r²SCAN", "starting_structure": "a calculated one from the Materials Project"}, "ground_state": {"method": "r²SCAN", "program": "dft", "energy_above_hull_meV_per_atom": 0, "magnetic_order": "none"}, "notes_on_the_results": {"notes": ["The field's k-mesh was a little too coarse. So the response is corrected by two thirds of the change that r²SCAN shows from that mesh to a converged one, since HSE06's electronic permittivity changed by about that share in our tests. Uncorrected, its mean is 3.47."]}, "run_times": {"this_property": ["HSE06 single point (28 atoms, 8 k-points): 39 s on 16 vCPUs (Intel Xeon).", "HSE06 DFPT permittivity and Born charges with their ground state (28 atoms, 8 k-points): 4.5 min on 16 vCPUs (AMD EPYC).", "r²SCAN DFPT permittivity and Born charges with their ground state, 2 runs (28 atoms): 29 s (8 k-points) and 1.9 min (32 k-points, 128-point k-mesh for the field's response in a reduced basis) on 16 vCPUs (AMD EPYC).", "Together these used 2.0 vCPU-hours."]}}